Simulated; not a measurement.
{"material": "amorphous Ta₅₅W₃₄Ge₁₁ oxide", "family": "optical oxide films and glasses", "design": {"base": "Ta", "second": "W", "second_percent": 34, "third": "Ge", "third_percent": 11, "fourth": null, "fourth_percent": 0}, "nominal_atomic_percent": {"Ge": 3.04, "O": 72.34, "Ta": 15.21, "W": 9.41}, "method": "One cell of this glass, which learned potentials quenched from the melt and DFT then relaxed. One cell's values scatter about the glass's. Springs kept the hot anions from pairing. So fast a quench leaves more disorder than a real glass has, and the composition may really crystallise or unmix. VASP then calculated the cells in r²SCAN+rVV10 at one k-point, without spin. A cell counts as relaxed if no force is over 0.15 eV/Å. A learned potential proposes how the ions follow a strain or a field, and directions in which it slides are pinned. That can leave one cell's modulus a fifth too high. The moduli are Voigt's averages, an upper bound. Neighbours are counted within 1.32 times the cation's usual distance to its three nearest anions, and their means are over the cations. The mean bond length averages each kind of bond's median. The formation energy is from the elements' crystals and molecules, whose runs had their own cutoff and k-meshes, with no correction. The electrons' responses are plain r²SCAN's. The spectrum is of independent electrons on a finer mesh, with the empty bands raised by HSE06's shift. Tauc's line is fitted where α is 30,000 to 200,000 per cm, and no gap is given where it ends well below the cells' lowest transitions. The index is at 633 nm, from ε∞ in a finite field, with that spectrum's dispersion.", "check_against_measurements": {"summary": "Against measurements on dense films and bulk glasses of oxides and oxynitrides, this method's mean error, and its root-mean-square error in a change, were: density 1% low and 5% (45 cases); Young's modulus 18% low and 21% (29 cases); index 1% high and 3% (34 cases); dielectric constant κ 3% low and 37% (76 cases); Tauc gap 13% low and 23% (31 cases, and 1 with no value). Over amorphous materials of all sorts, they were 1% high and 2% for 50 bond lengths, and 1% high and 13% for 53 coordination numbers. No formation energy or thermal conductivity was compared.", "properties": {"density": {"bar": "met", "least_change_taken_as_resolved": "12%"}, "Young's modulus": {"bar": "missed, with an error in a change of 21% (23% among films), against a bar of 11% and 64% for predicting no change", "least_change_taken_as_resolved": "26%"}, "refractive index": {"bar": "missed, with an error in a change of 4.1% among films, against a bar of 3.5% and 19% for predicting no change", "least_change_taken_as_resolved": "7%"}, "dielectric constant κ": {"bar": "missed, with an error in a change of 37% (45% among films), against a bar of 15% and 90% for predicting no change", "least_change_taken_as_resolved": "57%"}, "Tauc gap": {"bar": "missed, with an error in a change of 23%, against a bar of 9% and 39% for predicting no change", "least_change_taken_as_resolved": "26%"}, "mean bond length": {"bar": "missed, with an error in a change of 2.7% among films, against a bar of 2% and 22% for predicting no change", "least_change_taken_as_resolved": "4%"}, "mean coordination number": {"bar": "missed, with an error in a change of 13% (15% among films), against a bar of 10% and 69% for predicting no change", "least_change_taken_as_resolved": "17%"}}}, "atoms_in_the_cell": {"Ge": 3, "O": 73, "Ta": 16, "W": 9}, "density_g_per_cm3": 6.409, "youngs_modulus_gpa": 57.879, "mean_coordination": 5.321, "mean_bond_length_angstrom": 1.901, "formation_energy_ev_per_atom": -2.619, "bulk_modulus_gpa": 26.399, "shear_modulus_gpa": 25.507, "failures": [], "structure_from_the_learned_potential": {"cubic_cell_side_angstrom": 11.624, "positions_angstrom": {"Ge": [[8.22, 5.967, 2.595], [7.998, 5.735, 5.915], [6.842, 0.553, 0.272]], "O": [[3.321, 6.255, 5.223], [4.793, 1.487, 9.485], [2.348, 0.796, 10.809], [8.993, 7.48, 2.129], [4.937, 8.587, 11.522], [0.595, 10.111, 1.789], [10.552, 3.955, 9.53], [3.869, 6.517, 1.229], [4.397, 4.95, 3.467], [3.579, 9.541, 5.144], [2.687, 2.064, 8.034], [0.405, 9.742, 5.453], [0.511, 6.234, 10.05], [7.676, 4.098, 6.48], [7.172, 1.541, 7.779], [1.765, 5.313, 2.572], [5.315, 11.299, 4.073], [0.196, 10.427, 10.568], [8.73, 4.474, 1.849], [5.586, 5.907, 10.591], [4.534, 7.663, 9.145], [9.526, 2.217, 7.924], [2.621, 5.927, 8.749], [1.786, 7.852, 6.873], [2.701, 0.208, 1.782], [4.957, 5.519, 7.3], [1.862, 7.744, 3.65], [11.38, 0.039, 4.035], [9.541, 1.076, 2.396], [9.64, 9.993, 2.427], [6.834, 1.855, 5.167], [9.731, 5.769, 6.542], [6.902, 9.165, 2.857], [6.415, 8.968, 5.588], [4.473, 10.498, 9.305], [6.908, 0.21, 10.221], [0.321, 1.57, 9.287], [7.645, 7.101, 7.014], [7.235, 8.067, 0.363], [11.132, 8.554, 8.931], [8.647, 5.85, 4.264], [4.585, 3.351, 5.665], [4.572, 7.934, 3.286], [4.617, 2.081, 3.154], [0.086, 0.761, 1.07], [9.203, 9.592, 6.025], [0.501, 0.683, 6.481], [9.49, 9.312, 11.373], [2.123, 2.678, 2.322], [9.3, 0.716, 5.736], [2.21, 8.631, 9.391], [4.999, 0.55, 6.794], [7.515, 2.058, 0.861], [8.701, 9.183, 8.807], [0.673, 3.608, 7.237], [4.248, 4.024, 9.498], [5.214, 0.508, 0.939], [10.571, 10.843, 7.937], [10.001, 2.53, 11.483], [6.284, 5.914, 5.113], [3.026, 1.249, 5.293], [9.574, 0.102, 10.102], [11.061, 3.368, 2.43], [7.64, 10.799, 0.973], [1.793, 3.653, 10.193], [2.774, 9.813, 11.521], [10.039, 3.336, 5.606], [1.217, 3.093, 4.823], [0.092, 5.301, 4.549], [3.815, 2.714, 0.268], [0.27, 5.893, 7.559], [6.582, 6.056, 1.94], [6.653, 10.285, 7.803]], "Ta": [[5.344, 9.423, 4.223], [10.617, 11.046, 6.147], [1.743, 1.976, 6.416], [0.577, 4.569, 9.132], [10.276, 1.916, 9.6], [8.324, 2.276, 6.415], [7.819, 8.982, 7.09], [5.024, 1.301, 5.099], [3.134, 2.256, 9.911], [1.904, 8.706, 5.263], [3.272, 6.52, 3.04], [0.925, 7.459, 8.62], [5.97, 0.326, 8.512], [5.623, 6.884, 0.515], [9.229, 2.681, 1.467], [1.372, 11.094, 0.229]], "W": [[4.721, 5.093, 5.291], [8.151, 9.104, 1.551], [3.849, 1.552, 1.634], [3.832, 9.114, 10.144], [1.007, 3.757, 3.137], [4.373, 5.717, 8.97], [11.1, 4.694, 6.079], [10.916, 11.317, 2.4], [10.066, 9.971, 9.83]]}}, "structure_relaxed_by_dft": {"cubic_cell_side_angstrom": 11.543, "positions_angstrom": {"Ge": [[8.121, 5.932, 2.645], [7.901, 5.652, 5.925], [6.752, 0.446, 0.226]], "O": [[3.204, 6.415, 5.084], [4.871, 1.512, 9.401], [2.418, 0.882, 10.811], [8.997, 7.338, 2.036], [5.013, 8.623, 11.415], [0.605, 10.043, 1.766], [10.418, 3.977, 9.467], [3.749, 6.565, 1.072], [4.177, 4.963, 3.377], [3.713, 9.385, 5.135], [2.707, 2.05, 7.979], [0.588, 9.666, 5.568], [0.424, 6.171, 10.022], [7.616, 4.011, 6.48], [7.204, 1.292, 7.668], [1.612, 5.385, 2.438], [5.335, 11.202, 3.975], [0.235, 10.403, 10.475], [8.536, 4.32, 2.112], [5.57, 5.89, 10.482], [4.46, 7.659, 9.081], [9.457, 2.203, 7.901], [2.576, 5.873, 8.81], [1.91, 7.806, 6.99], [2.637, 0.273, 1.841], [4.763, 5.595, 7.137], [1.823, 7.843, 3.542], [11.329, 11.506, 4.072], [9.434, 1.015, 2.448], [9.591, 9.851, 2.486], [6.775, 1.857, 5.115], [9.639, 5.693, 6.561], [6.904, 9.011, 2.714], [6.559, 8.839, 5.408], [4.257, 10.484, 9.159], [6.787, 11.502, 10.123], [0.312, 1.599, 9.334], [7.484, 6.974, 7.057], [7.261, 7.921, 0.238], [11.03, 8.521, 8.863], [8.545, 6.049, 4.319], [4.379, 3.355, 5.583], [4.556, 7.9, 3.117], [4.635, 2.102, 3.083], [0.025, 0.762, 1.071], [9.225, 9.47, 6.082], [0.494, 0.746, 6.468], [9.489, 9.232, 11.344], [2.139, 2.759, 2.216], [9.286, 0.652, 5.68], [2.136, 8.486, 9.59], [4.945, 0.546, 6.707], [7.429, 1.968, 0.782], [8.615, 9.2, 8.783], [0.678, 3.575, 7.192], [4.294, 4.022, 9.351], [5.122, 0.44, 0.903], [10.519, 10.818, 7.956], [9.925, 2.601, 11.474], [6.19, 5.706, 5.014], [2.987, 1.144, 5.167], [9.471, 0.142, 10.124], [10.962, 3.323, 2.443], [7.642, 10.69, 0.962], [1.832, 3.653, 10.15], [2.825, 9.843, 0.019], [9.978, 3.284, 5.541], [1.321, 3.16, 4.771], [0.058, 5.299, 4.513], [3.926, 2.791, 0.234], [0.294, 5.85, 7.516], [6.501, 6.025, 1.936], [6.447, 10.022, 7.721]], "Ta": [[5.437, 9.318, 4.075], [10.625, 10.911, 6.132], [1.795, 1.975, 6.334], [0.564, 4.518, 9.095], [10.174, 1.954, 9.604], [8.299, 2.189, 6.36], [7.751, 8.849, 7.056], [4.977, 1.266, 4.991], [3.226, 2.319, 9.841], [2.055, 8.556, 5.297], [3.139, 6.581, 2.892], [0.909, 7.405, 8.621], [5.882, 0.213, 8.41], [5.573, 6.864, 0.495], [9.08, 2.607, 1.52], [1.37, 11.117, 0.253]], "W": [[4.542, 5.1, 5.199], [8.202, 8.96, 1.398], [3.814, 1.589, 1.581], [3.772, 9.118, 10.146], [0.996, 3.792, 3.074], [4.343, 5.75, 8.879], [11.019, 4.652, 6.051], [10.83, 11.183, 2.433], [10.021, 9.961, 9.753]]}}, "run_times": ["melt and quench on the learned potential PET-MAD-S 1.6 (with VASP's single points, to correct its pressure), 6 runs (98 to 101 atoms): 8,187 to 12,765 s each on 4 vCPUs (AMD EPYC).", "r²SCAN+rVV10 relaxation in VASP, 6 runs (98 to 101 atoms): 1,130 to 4,461 s each on 16 vCPUs (AMD EPYC).", "r²SCAN response to a field in VASP, 4 runs (98 to 101 atoms): 2,803 to 4,700 s each on 16 vCPUs (AMD EPYC).", "r²SCAN response to a field in VASP (again, by damped steps, as the Born charges had missed their sum rule), 2 runs (101 atoms): 4,470 to 6,234 s each on 16 vCPUs (AMD EPYC).", "r²SCAN+rVV10 force constants in VASP, 4 runs (98 to 101 atoms): 1,278 to 2,250 s each on 16 vCPUs (AMD EPYC).", "r²SCAN+rVV10 elastic constants in VASP, with no result: 2,708 s on 16 vCPUs (AMD EPYC).", "HSE06 levels in VASP, 4 runs (98 to 101 atoms): 343 to 376 s each on 16 vCPUs (AMD EPYC, Intel Xeon).", "r²SCAN optical spectrum in VASP, 4 runs (98 to 101 atoms): 747 to 1,417 s each on 16 vCPUs (AMD EPYC, Intel Xeon).", "r²SCAN+rVV10 elastic constants in VASP, 5 runs (98 to 101 atoms): 2,672 to 3,819 s each on 16 vCPUs (AMD EPYC)."]}